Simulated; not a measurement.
{"formula": "Zr6FeTe2", "space_group": "P-62m", "property": "magnetic moments under pressure", "method": {"name": "r²SCAN, from cells of slightly less and more volume with the shape and atoms relaxed, at 0 K", "program": "dft", "known_error": "In our tests of r²SCAN on three strongly magnetic metals, the net moment's fall with pressure was within 12% of the measured one in two of them, but three times too small in YFe₂, and in 29 crystals whose d ln m/d ln V was 1 or more, another meta-GGA found no magnetic order in half, and typically differed by a factor of two in the rest."}, "notes": ["Those differ slightly, which adds to the error of any difference between the runs, and can by itself fail a check.", "The values leave out spin–orbit coupling.", "The remaining notes are on the crystal's structure and ground state.", "r²SCAN can give a metal moments that are too large, or that the real one lacks, and can choose the wrong order."], "caution": "Some of these results are doubtful; see the notes after them.", "values": {"log_moment_slope_with_log_volume": null, "hydrostatic_bulk_modulus_GPa": null}, "structure": {"cell": {"a": 7.766, "c": 3.68}, "sites": [["Zr", "3f", 0.4074, 0, 0], ["Zr", "3g", 0.7603, 0, 0.5], ["Fe", "1a", 0, 0, 0], ["Te", "2d", "1/3", "2/3", 0.5]], "relaxed_in": "r²SCAN", "starting_structure": "a measured one from the Crystallography Open Database"}, "ground_state": {"method": "r²SCAN", "program": "dft", "energy_above_hull_meV_per_atom": 0, "magnetic_order": "ferromagnetic", "kind_of_order_is_decided_in_this_method": false}, "notes_on_the_results": {"notes": ["Under pressure the cell's shape doesn't follow smoothly, so the numbers that follow may be far off, and don't count as results. With 2% less and more volume (steps of 0.02 in ln V), and the shape and atoms relaxed, in the same magnetic order, the pressure changes by +2.41 and −2.00 GPa, which is a bulk modulus of 110 GPa. Each 1% of volume changes a by 0.23% and c by 0.54%. The integral of the spin density's size, which is 0.33 μB per atom, changes by −5.74% when squeezed and by +9.00% when stretched, so d ln m/d ln V is 3.68. The net moment changes by −0.072 and +0.277 μB per formula unit.", "Its elastic constants didn't settle whether the structure is mechanically stable, and these results are for it with its symmetry kept.", "The remaining notes are on the crystal's structure and ground state.", "The magnetic order is undecided, since an order that lay near or below parallel spins in rougher runs has no final run on this structure.", "A distortion to a lower symmetry shifts atoms by up to 0.07 Å, which is averaged out in the structure that is given."]}, "run_times": {"this_property": ["r²SCAN relaxation in a fixed cell, 6 runs (36 atoms, 112 k-points, spin-polarised): from 20 min (3 steps) to 2.4 h (15 steps) on 16 vCPUs (AMD EPYC), summing to 5.4 h.", "r²SCAN relaxation in a fixed cell, 2 runs (36 atoms, 112 k-points, spin-polarised, 5 steps): 11 to 13 min each on 16 vCPUs (AMD EPYC).", "Together these used 93 vCPU-hours."]}}